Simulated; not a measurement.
{"formula": "C2H5CdN3O5S", "space_group": "P-1", "property": "dielectric response", "method": {"name": "r²SCAN perturbation theory for the field, and r²SCAN+rVV10 finite displacements for the vibrations, at 0 K", "program": "dft"}, "notes": ["Harmonic stretches of bonds to H lie several per cent above the real ones.", "Any group that turns in the real crystal, and would add to the static permittivity, is held here in one orientation.", "The indices and the reflectance, at normal incidence, hold well below the gap and above the vibrations, and the polarisability is by Clausius and Mossotti's relation. A single permittivity is a mean over directions, and the single index and the reflectance follow from the mean electronic permittivity. The principal indices are listed lowest first, and the birefringence is their spread.", "Tensors have x along a and y in the plane of a and b, and a Born tensor is that of the atom at its site's listed position, with a row for each direction of the field. An element's sites are numbered in the structure's order.", "The listed frequencies are harmonic, at Γ and transverse, with each degenerate set given once. Stability away from Γ wasn't calculated.", "The remaining notes are on the crystal's structure and ground state.", "The gap in r²SCAN+rVV10 is typically 20 to 30% too narrow, by our tests."], "values": {"static_permittivity": 5.28, "electronic_permittivity": 2.49, "ionic_permittivity": 2.79, "refractive_index": 1.58, "principal_refractive_indices": [1.504, 1.598, 1.63], "birefringence": 0.125, "reflectance_below_the_gap": 0.05, "electronic_polarisability_Å3_per_formula_unit": 14.8, "static_permittivity_tensor": [[5.37, -0.31, -0.62], [-0.31, 5.31, 0.41], [-0.62, 0.41, 5.16]], "electronic_permittivity_tensor": [[2.55, 0.05, -0.12], [0.05, 2.45, 0.14], [-0.12, 0.14, 2.47]], "born_charges_e": [{"site": "Cd1", "mean": 2.52, "tensor": [[2.72, 0.19, -0.02], [-0.1, 2.59, -0.23], [0.05, 0.33, 2.25]]}, {"site": "Cd2", "mean": 2.41, "tensor": [[2.12, -0.19, -0.12], [-0.23, 2.25, 0.16], [0.04, -0.22, 2.86]]}, {"site": "C1", "mean": 0.33, "tensor": [[0.44, -0.15, -0.34], [-0.23, 0.08, 0.12], [-0.41, 0.08, 0.48]]}, {"site": "C2", "mean": 0.39, "tensor": [[0.27, 0.07, -0.08], [0.13, 0.51, 0.34], [0.04, 0.37, 0.4]]}, {"site": "O1", "mean": -1.09, "tensor": [[-1.36, -0.01, -0.08], [-0.11, -0.88, -0.01], [0.05, 0.07, -1.02]]}, {"site": "O2", "mean": -1.51, "tensor": [[-1.79, 0.78, -0.41], [0.68, -1.63, 0.37], [-0.39, 0.33, -1.1]]}, {"site": "O3", "mean": -1.69, "tensor": [[-1.47, 0.04, 0.29], [-0.09, -1.22, 0.62], [0.23, 0.58, -2.38]]}, {"site": "O4", "mean": -1.61, "tensor": [[-2.42, -0.54, 0.02], [-0.51, -1.18, 0.2], [0.08, 0.12, -1.24]]}, {"site": "O5", "mean": -1.49, "tensor": [[-1.23, 0.12, 0.27], [-0.02, -1.57, -0.57], [0.22, -0.68, -1.67]]}, {"site": "N1", "mean": -0.49, "tensor": [[-0.67, 0.17, 0.51], [0.42, -0.1, -0.24], [0.71, -0.11, -0.7]]}, {"site": "N2", "mean": -0.54, "tensor": [[-0.23, 0.12, 0.09], [0.01, -0.8, -0.34], [-0.04, -0.5, -0.59]]}, {"site": "N3", "mean": -0.77, "tensor": [[-0.71, 0, 0.23], [-0.03, -0.75, -0.38], [0.2, -0.28, -0.86]]}, {"site": "H1", "mean": 0.6, "tensor": [[1.04, -0.17, -0.22], [0, 0.28, 0.06], [-0.32, 0.1, 0.48]]}, {"site": "H2", "mean": 0.28, "tensor": [[0.35, 0.16, 0.04], [0.19, 0.31, -0.01], [0.04, -0.01, 0.18]]}, {"site": "H3", "mean": 0.78, "tensor": [[0.96, -0.27, -0.61], [-0.35, 0.4, 0.25], [-0.73, 0.2, 0.98]]}, {"site": "H4", "mean": 0.56, "tensor": [[0.55, -0.05, 0.37], [-0.08, 0.37, -0.09], [0.35, -0.09, 0.75]]}, {"site": "H5", "mean": 0.18, "tensor": [[0.17, -0.02, 0.02], [-0.01, 0.19, 0], [0, -0.01, 0.18]]}, {"site": "S", "mean": 3.6, "tensor": [[3.7, -0.26, -0.04], [0.17, 3.55, -0.3], [-0.07, -0.24, 3.56]]}], "infrared_active_frequencies_cm-1": [44, 64, 76, 91, 105, 109, 128, 143, 148, 159, 168, 175, 192, 213, 227, 238, 266, 312, 442, 468, 533, 600, 608, 624, 666, 688, 730, 758, 906, 920, 954, 973, 999, 1011, 1039, 1097, 1105, 1148, 1192, 1208, 1301, 1329, 1406, 1535, 1582, 1682, 2935, 3257, 3264, 3453, 3486], "permittivity_that_each_adds": [0.22, 0.39, 0.03, 0.39, 0.23, 0.09, 0.05, 0.18, 0.1, 0.12, 0.05, 0.02, 0.01, 0.07, 0.15, 0.13, 0.02, 0.02, 0.0, 0.0, 0.02, 0.02, 0.02, 0.03, 0.0, 0.01, 0.02, 0.07, 0.01, 0.0, 0.01, 0.01, 0.01, 0.0, 0.09, 0.01, 0.05, 0.06, 0.0, 0.0, 0.0, 0.0, 0.0, 0.0, 0.0, 0.0, 0.03, 0.0, 0.0, 0.01, 0.01], "other_optical_frequencies_cm-1": [59, 92, 107, 115, 128, 130, 143, 148, 161, 175, 195, 203, 214, 254, 308, 435, 468, 539, 606, 612, 621, 665, 690, 752, 768, 906, 921, 951, 977, 991, 1011, 1049, 1091, 1121, 1152, 1194, 1209, 1301, 1329, 1407, 1537, 1584, 1685, 2922, 3257, 3264, 3450, 3489], "highest_polar_longitudinal_frequency_cm-1": 3505}, "structure": {"cell": {"a": 5.517, "b": 7.774, "c": 9.347, "alpha": 77.82, "beta": 72.68, "gamma": 86.57}, "sites": [["Cd", "1a", 0, 0, 0], ["Cd", "1h", 0.5, 0.5, 0.5], ["C", "2i", 0.0034, 0.5663, 0.7706], ["C", "2i", 0.2958, 0.7301, 0.773], ["O", "2i", 0.2233, 0.2657, 0.5339], ["O", "2i", 0.2565, 0.9476, 0.1593], ["O", "2i", 0.2935, 0.6954, 0.3517], ["O", "2i", 0.3324, 0.137, 0.8034], ["O", "2i", 0.4615, 0.6811, 0.0841], ["N", "2i", 0.0889, 0.3419, 0.1208], ["N", "2i", 0.0951, 0.7629, 0.8824], ["N", "2i", 0.2468, 0.6084, 0.7011], ["H", "2i", 0.0379, 0.2763, 0.5642], ["H", "2i", 0.1065, 0.5262, 0.2558], ["H", "2i", 0.2704, 0.3395, 0.044], ["H", "2i", 0.2574, 0.1924, 0.6247], ["H", "2i", 0.4762, 0.7953, 0.7444], ["S", "2i", 0.4203, 0.7976, 0.1941]], "relaxed_in": "r²SCAN+rVV10", "starting_structure": "a measured one from the Crystallography Open Database"}, "ground_state": {"method": "r²SCAN+rVV10", "program": "dft", "energy_above_hull_meV_per_atom": 146, "magnetic_order": "none"}, "notes_on_the_results": {"notes": ["Of the 2.79 that the ions add to the mean permittivity, 0.39 comes from the vibration at 64 cm⁻¹ (kinetic energy 38% O, 38% Cd and 13% N), 0.39 from that at 91 cm⁻¹ (42% Cd and 35% O) and 0.23 from that at 105 cm⁻¹ (34% O, 26% C and 18% N). The lowest vibration that adds 0.1 or more is at 44 cm⁻¹ (45% Cd, 31% O and 10% N), and adds 0.22. The polar vibrations' mean frequency, weighted by what each adds and taken over inverse squares, is 94 cm⁻¹.", "The lowest optical vibration's kinetic energy is 45% Cd, 31% O and 10% N, and the highest one's 94% H.", "The structure's symmetry forbids piezoelectricity."], "on_the_method": {"known_error": "In our tests against measurements, in r²SCAN, electronic permittivities of main-group and closed-shell compounds were typically 4% too high (65 crystals), and static ones under 20 were 4% off (85, mostly measured at room temperature), but no tested crystal was molecular or hydrogen-bonded."}}, "run_times": {"this_property": ["r²SCAN+rVV10 finite-difference Γ-point phonons with their ground state (34 atoms, 32 k-points): 12 min on 16 vCPUs (Intel Xeon).", "r²SCAN DFPT permittivity and Born charges with their ground state (34 atoms, 32 k-points, further k-points of its own for the field's response): 24 s on 16 vCPUs (Intel Xeon).", "Together these used 3.3 vCPU-hours."]}}